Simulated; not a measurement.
{"formula": "Ca2P2Se6", "space_group": "P2_1/c", "property": "elastic stiffness", "method": {"name": "r²SCAN, from the stresses under strains of about 1% with the atoms relaxed, at 0 K", "program": "dft", "known_error": "In our tests of r²SCAN on semiconductors and insulators without moments, the bulk modulus was typically 6% from the measured one (167 crystals), and the shear modulus 4%, mostly too high (57)."}, "notes": ["The constants are the independent ones, in Voigt's notation, with x along a and y in the plane of a and b.", "The first three moduli are a polycrystal's, as Hill's means of Reuss's and Voigt's bounds, and they give the sound speeds and the Debye temperature. The hydrostatic bulk modulus is a single crystal's, in the limit of zero pressure. The minimum conductivity is Cahill's estimate of what vibrations alone would carry in the same solid fully disordered, at high temperature, and isn't the crystal's.", "An elastically stable crystal can still have unstable vibrations.", "The remaining notes are on the crystal's structure and ground state.", "The gap in r²SCAN is typically 20 to 30% too narrow, by our tests."], "caution": "The crystal's structure or ground state is in some doubt; see the notes after the results.", "values": {"bulk_modulus_GPa": 33.8, "shear_modulus_GPa": 17.7, "young_modulus_GPa": 45.3, "poisson_ratio": 0.28, "elastically_stable": true, "elastic_constants_GPa": {"C11": 55.1, "C12": 22.4, "C13": 22.8, "C22": 54.9, "C23": 27.2, "C33": 49.4, "C44": 22.8, "C55": 19.0, "C66": 20.0, "C15": -0.7, "C25": -0.7, "C35": 1.6, "C46": 0.9}, "density_g_per_cm3": 4.04, "hydrostatic_bulk_modulus_GPa": 33.8, "bulk_modulus_bounds_GPa": [33.8, 33.8], "shear_modulus_bounds_GPa": [17.3, 18.2], "universal_anisotropy_index": 0.24, "bulk_over_shear_modulus": 1.9, "young_moduli_along_x_y_z_GPa": [42.1, 37.7, 32.7], "linear_compressibilities_along_x_y_z_per_TPa": [10.1, 8.75, 10.8], "longitudinal_sound_speed_km_per_s": 3.77, "transverse_sound_speed_km_per_s": 2.1, "mean_sound_speed_km_per_s": 2.33, "debye_temperature_K": 237, "minimum_lattice_thermal_conductivity_W_per_m_K": 0.51}, "structure": {"cell": {"a": 6.897, "b": 7.575, "c": 11.697, "beta": 124.04}, "sites": [["Ca", "4e", 0.2145, 0.1154, 0.2529], ["P", "4e", 0.1289, 0.6064, 0.0636], ["Se", "4e", 0.0947, 0.1898, 0.9352], ["Se", "4e", 0.2737, 0.7011, 0.9493], ["Se", "4e", 0.3877, 0.0127, 0.7631]], "relaxed_in": "r²SCAN", "starting_structure": "a measured one from the Crystallography Open Database"}, "ground_state": {"method": "r²SCAN", "program": "dft", "energy_above_hull_meV_per_atom": 0, "magnetic_order": "none"}, "notes_on_the_results": {"notes": ["The remaining notes are on the crystal's structure and ground state.", "Learned potentials relaxed some other structures of this formula and put them higher, and DFT didn't calculate them, so one may still be lower."]}, "run_times": {"this_property": ["r²SCAN relaxation in a fixed cell for the elastic constants, 3 runs (20 atoms, 36 k-points, 5 steps): 57 s to 2.5 min each on 4 vCPUs, summing to 4.5 min.", "r²SCAN relaxation in a fixed cell for the elastic constants, 3 runs (20 atoms, 36 k-points): from 16 s (5 steps) to 33 s (3 steps) on 16 vCPUs, summing to 74 s.", "r²SCAN relaxation in a fixed cell for the elastic constants, 3 runs (20 atoms, 36 k-points, 5 steps): 4 s each on one H100 GPU, summing to 12 s.", "Together these used 38 vCPU-minutes and 12 s of an H100."]}}